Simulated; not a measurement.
{"formula": "La2Ir3PdAs4", "space_group": "P-4m2", "property": "optical response and colour of a metal", "method": {"name": "r²SCAN", "program": "dft", "known_error": "In our tests on 21 metals, its reflectance near 633 nm missed the measured one by 4 percentage points in the median, but by 19 to 28 in copper, TiN and AuAl₂, and in an earlier test by 38 in VN."}, "notes": ["The spectrum is that of independent particles, without local fields or spin–orbit coupling. The free electrons' damping isn't calculated, but taken as 0.1 eV. The transitions between bands are smeared by 0.1 eV, and their lifetimes, which would smooth peaks and dips, are left out.", "A reflectance is a flat surface's at normal incidence, and the colour is that of its mirror reflection in daylight. They and ε are means over polarisations. The film is free-standing and has that mean ε, and the sunlight is AM1.5G. The sphere is far smaller than the wavelength, and a value for a range is a mean over photon energy. The dip is the lowest clear local minimum from 390 to 750 nm, and its place is only rough.", "r²SCAN misplaces the f levels of La, so the transitions from or to them are unreliable.", "The lowest plasmon is taken as the first energy at which ε₁ rises through zero with an ε₂ under 2, or under 5 if that zero is sharp. The strongest peak of energy loss can lie far higher. Over 8 eV ε₁ often grazes zero, so the plasmon can be many eV wide, and another zero could have counted. Its energy hasn't been tested against measurement."], "values": {"unscreened_plasma_energy_of_free_electrons_eV": 3.44, "least_unscreened_plasma_energy_over_polarisations_eV": 2.39, "polarisation_of_plasmon_and_onset": "across c", "lowest_plasmon_eV": 16.74, "interband_onset_eV": null, "reflectance_percent": {"450 nm": 41, "550 nm": 38, "633 nm": 41, "650 nm": 43}, "permittivity_at_633_nm": {"ε1": 1.4, "ε2": 11}, "dip_in_reflectance": {"wavelength_nm": 510, "reflectance_percent": 36}, "interband_ε2": {"0.5 eV": 72, "0.75 eV": 36, "1 eV": 22, "1.25 eV": 19, "1.5 eV": 18, "2 eV": 11, "3 eV": 11, "5 eV": 9.4}, "colour_CIELAB": {"L*": 68, "a*": 4, "b*": -1, "C*": 4}, "sunlight_absorbed_by_an_opaque_piece_percent": 49, "daylight_through_a_10_nm_film_percent": 39, "width_of_hyperbolic_range_eV": 0.0, "absorption_of_a_small_sphere_in_water_um2_per_um3": {"400 to 700 nm": 16, "700 to 1350 nm": 7.9}, "mean_interband_ε2_from_800_to_2500_nm": 29}, "structure": {"cell": {"a": 4.406, "c": 9.783}, "sites": [["La", "2g", 0, 0.5, 0.2542], ["Ir", "1a", 0, 0, 0], ["Ir", "2g", 0, 0.5, 0.6122], ["Pd", "1b", 0.5, 0.5, 0], ["As", "1c", 0.5, 0.5, 0.5], ["As", "1d", 0, 0, 0.5], ["As", "2g", 0, 0.5, 0.8639]], "relaxed_in": "r²SCAN", "starting_structure": "a calculated one from the Alexandria database"}, "ground_state": {"method": "r²SCAN", "program": "dft", "energy_above_hull_meV_per_atom": 28, "magnetic_order": "none"}, "notes_on_the_results": {"notes": ["The free electrons' plasma energy is 3.44 eV (3.9 across c and 2.4 along c). The plasmon is given for light polarised across c, where the crystal conducts best. That polarisation's ε₁ first rises through zero at 1.78 eV, but with an ε₂ of 11 that is too damped to count as a plasmon. The lowest zero that is sharp, or has little loss, is the plasmon at 16.74 eV.", "Up to 8 eV, the mean ε₂ of the transitions between bands has local peaks of 13 at 2.8 eV and 10 at 6.9 eV. For light polarised across c, the ε₂ of the transitions between bands is already over 1 at 0.3 eV, the lowest energy that is looked at, so no onset is given. A clear window, in which it stays under 1 just above the plasmon, is looked for only where the plasmon lies under 5 eV.", "At 633 nm, by axis, ε is 2.9 + 9.8i across c and −1.7 + 13i along c. Depending on the polarisation, it reflects 37% across c and 49% along c, a contrast of 12 points.", "The absorption of a small sphere of it in water has no strong, clear peak between 0.5 and 5 eV, but rises to 45 μm² per μm³ by 5 eV. The sphere's plasmon needs ε₁ near −3.5 and a small ε₂.", "From 1.79 eV to 2.08 eV, ε₁ is negative for one polarisation and positive for another, and that is the widest of several such stretches. But to count as hyperbolic it has to be larger in size than ε₂ in both, and no such range is 0.05 eV wide. Within that stretch it comes nearest at 1.89 eV, where ε is 1.7 + 10i across c and −2.4 + 14i along c."]}, "run_times": {"this_property": ["r²SCAN single point with independent-particle optics (10 atoms, 294 k-points, 147-point k-mesh for the optics, 177 bands, k·p interpolation between the k-points): 1.9 min on 4 vCPUs (AMD EPYC)."]}}